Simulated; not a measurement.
{"formula": "Gd2GeB2O8", "space_group": "Pbcn", "property": "Mössbauer parameters", "of": {"nucleus": "155Gd"}, "method": {"name": "r²SCAN", "program": "dft", "known_error": "In our tests its isomer shifts missed 17 measured ones by 0.02 mm/s on average, of a range of 0.7."}, "notes": ["The parameters are for atoms at rest. Velocities are for the γ ray of 86.5 keV. The coupling is eQVzz, for the ground level's tabulated quadrupole moment Q of +1270 mb (Stone, IAEA, INDC(NDS)-0833, 2021).", "The isomer shift is against a source in SmPd₃, from the density at the nucleus by a straight line that is fitted to the measured shifts of 17 sites. Thirteen of those sites are in closely related silicides, and none is in an oxide. In our tests on three metals, Vzz was 0.4 to 1.6 times the measured one.", "Spin–orbit coupling is left out, which can move the gradients at and beside Gd. In our tests it moved some heavy elements' by next to nothing, and Bi's in Bi₂Se₃ by over half.", "The gradients are those of the magnetic state, whose order, uneven filling of the orbitals or slight distortion can give a site a gradient or an asymmetry that the structure's symmetry forbids.", "The remaining notes are on the crystal's structure and ground state.", "The gap in r²SCAN is typically 20 to 30% too narrow, by our tests.", "r²SCAN can choose the wrong magnetic order, or give one to a crystal that really has none."], "caution": "The crystal's structure or ground state is in some doubt; see the notes after the results.", "values": {"sites": {"Gd": {"isomer_shift_mm_per_s": 0.56, "quadrupole_coupling_mm_per_s": 9.34, "Vzz_1e21_V_per_m2": 21.2, "asymmetry": 0.48, "Vzz_axis": "at 57° to its shortest bond (to O)"}}}, "structure": {"cell": {"a": 13.518, "b": 4.421, "c": 9.337}, "sites": [["Gd", "8d", 0.1401, 0.0414, 0.0257], ["Ge", "4c", 0, 0.5748, 0.25], ["B", "8d", 0.2003, 0.4692, 0.2965], ["O", "8d", 0.0045, 0.2033, 0.9019], ["O", "8d", 0.1067, 0.343, 0.2327], ["O", "8d", 0.1922, 0.4622, 0.45], ["O", "8d", 0.2159, 0.2178, 0.7413]], "relaxed_in": "r²SCAN", "starting_structure": "a measured one from the Crystallography Open Database"}, "ground_state": {"method": "r²SCAN", "program": "dft", "energy_above_hull_meV_per_atom": 0, "magnetic_order": "antiferromagnetic", "kind_of_order_is_decided_in_this_method": false}, "notes_on_the_results": {"notes": ["No hyperfine field is given, since in our tests at Eu and Gd its contact part was 3 to 8 times the whole measured field.", "The remaining notes are on the crystal's structure and ground state.", "The magnetic order is undecided, since the lowest states are too close to rank with confidence.", "The gap depends on the order: in r²SCAN and on the same k-points, another state, with a net moment of 3.5 μB per formula unit, has a gap that is 0.06 eV narrower."]}, "run_times": {"this_property": ["r²SCAN single point with electric field gradients (52 atoms, 72 k-points, spin-polarised): 2.3 min on 16 vCPUs (AMD EPYC)."]}}